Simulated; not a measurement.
{"formula": "CsCdAuS2", "space_group": "Cmme", "property": "the gap's shift by zero-point motion and by warming, and its slope", "method": {"name": "the gap with temperature, starting from the crystal as relaxed in r²SCAN+rVV10", "program": "VASP 6.6.1; our DFT code; the learned potential PET-OMAD", "settings": {"functional": "r2SCAN"}, "run_in": "r²SCAN", "in_general": "Second-order perturbation theory (Allen, Heine and Cardona, non-adiabatic) shifts the ground state's band edges by PBEsol's or r²SCAN's harmonic phonons, corrected for long polar waves. Thermal expansion comes from a learned potential, which relaxes the crystal itself, and its effect from the ground state's method. Anharmonicity, spin–orbit coupling and excitons are omitted. PBE's zero-point shifts mostly lie within 25% of measured ones (Miglio and others, 2020), and slopes are usually too gentle. A run that names no functional takes r²SCAN where the tool allows that for the crystal, and otherwise PBEsol. In our tests on 15 crystals, r²SCAN's zero-point shifts were 40% over measured ones at the median. PBEsol's shifts are ABINIT's or Quantum ESPRESSO 7.5's, with our own pseudopotentials. r²SCAN's are VASP's, from displaced supercells. Our scripts join the sums and work out α, the expansion, supercells' force constants and, outside ABINIT, the longest waves."}, "values": {"zero-point_shift_of_the_gap_with_r²SCAN's_phonons_in_meV": null, "shift_of_the_gap_at_300_K_from_the_static_crystal's_with_r²SCAN's_phonons_in_meV": null, "change_of_the_gap_with_temperature_near_300_K_with_r²SCAN's_phonons_in_meV/K": null, "change_of_the_gap_with_temperature_near_300_K_at_a_fixed_lattice_with_r²SCAN's_phonons_in_meV/K": -0.784, "zero-point_shift_of_the_gap_at_a_fixed_lattice_with_r²SCAN's_phonons_in_meV": -118, "shift_of_the_gap_at_300_K_at_a_fixed_lattice_with_r²SCAN's_phonons_in_meV": -303, "band_gap_at_300_K_with_r²SCAN's_phonons_in_eV": null, "Fröhlich_coupling_α_of_the_more_strongly_coupled_carrier_with_r²SCAN's_phonons": 2.8}, "structure": {"cell": {"a": 6.532, "b": 13.949, "c": 6.056}, "sites": [["Cs", "4g", 0, 0.25, 0.2713], ["Cd", "4a", 0.25, 0, 0], ["Au", "4d", 0, 0, 0.5], ["S", "8m", 0, 0.1103, 0.7869]], "relaxed_in": "r²SCAN+rVV10", "starting_structure": "a measured one from the Crystallography Open Database"}, "notes_on_the_results": {"notes": ["The gap with temperature, by the non-adiabatic theory of Allen, Heine and Cardona in VASP, with r²SCAN's electrons and harmonic phonons in the ground state's own cell. Between the ground state's band edges this calculation has a gap of 2.58 eV.", "At a fixed lattice, zero-point motion moves the valence edge (at the zone-boundary point k = (0, 0, 0.5)) by +48 meV and the conduction edge (at a point near k = (0, 0, 0.11)) by −70, and so the gap by −118. At 300 K these are +114, −189 and −303 meV.", "For comparison, the long-range field of polar phonons alone would bind a hole by 46 meV (α = 2.8, with ⟨√m⟩² = 0.81 electron masses), and an electron by 33 meV (α = 2, with ⟨√m⟩² = 0.4 electron masses). That is Fröhlich's αħω, with ε∞ = 4.9, ε₀ = 9.7 and a mean polar phonon of 16 meV. The Born charges and ε∞ are by perturbation theory in our DFT code, with r²SCAN.", "The phonons' mean energy is 17 meV. The atoms' root mean square displacements along one axis at 0 and 300 K are, in pm: S 5.7 and 14.1; Cd 4.9 and 15.1; Cs 5.2 and 16.8; Au 4.2 and 14.2.", "The thermal expansion is left out, since in the learned potential PET-OMAD, which relaxes the structure in place of DFT, some modes change so steeply with strain that the approximation fails by 300 K, as it does near a soft mode or in a very anharmonic crystal. Taken at face value it gives a mean linear coefficient of 49.1 × 10⁻⁶/K.", "Without the expansion there are no totals. At a fixed lattice, the gap changes by −0.784 meV/K near 300 K.", "The phonons were calculated in one supercell, of 80 atoms and with one wave vector for its electrons, and interpolated to a mesh of 12×12×12, with a correction for longer polar waves. Halving that mesh moves the shifts at 0 and 300 K by 32 and 2 meV, and the slope by 0.15 meV/K, so they are rough. Another valley lies close to the valence edge, and may shift differently. Another valley lies close to the conduction edge, and may shift differently. The sum's broadening, of 20 meV, makes the polar phonons' part of the slope a tenth or two too steep. The conduction edge's shift was taken 0.06 Å⁻¹ from it, at the nearest point that the sums' meshes hold, which makes it less sure. Spin–orbit coupling is left out, which with Au can change an edge and its shift."]}, "run_times": {"this_calculation": ["Our DFT code, r²SCAN single point (10 atoms, 48 k-points): 7 s on 4 vCPUs (AMD EPYC).", "Our DFT code, r²SCAN DFPT permittivity and Born charges with their ground state (10 atoms, 48 k-points, 48-point k-mesh for the density and further k-points of its own for the field's response): 31 s on 16 vCPUs (AMD EPYC).", "The learned potential PET-OMAD, relaxation, and quasi-harmonic phonons in supercells (10-atom unit cell): 53 s on 4 vCPUs (Intel Xeon).", "Our DFT code, r²SCAN+rVV10 single point with band energies, 5 runs (10 atoms, 36 k-points): from 6 s to 30 s (both of those: bands at 4 k-points) on 4 vCPUs (Intel Xeon), summing to 63 s."]}}